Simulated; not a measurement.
{"formula": "Ca4ZnGa2", "space_group": "R-3m", "property": "Bader charges", "method": {"name": "r²SCAN, with Bader's analysis of the density", "program": "our DFT code", "known_error": "In our tests on over 100 crystals, our DFT code's and VASP's mean charges of an element differed by 0.01 e in the median, and by about 0.3 e at most, in perchlorates, where our DFT code's match a calculation with all the electrons."}, "notes": ["A Bader charge is not an oxidation state: in a salt it's usually smaller, and in an alloy it also counts how the atoms share the space.", "Our own script averages the atoms' charges, and gives any maximum of the density on a bond between two like atoms of a non-metal or metalloid to those atoms.", "Electrons between the atoms, as in an electride, count as an atom's unless the density has a maximum there."], "caution": "The crystal's structure or ground state is in some doubt; see the notes after the results.", "values": {"mean_charges_e": {"Ca": 1.28, "Zn": -0.97, "Ga": -2.08}, "mean_basin_volumes_Å3": {"Ca": 16.9, "Zn": 29.8, "Ga": 48.4}}, "structure": {"cell": {"a": 5.15, "c": 25.392}, "sites": [["Ca", "6c", 0, 0, 0.1249], ["Ca", "6c", 0, 0, 0.3751], ["Zn", "3a", 0, 0, 0], ["Ga", "6c", 0, 0, 0.2518]], "relaxed_in": "r²SCAN", "starting_structure": "a calculated one from the Alexandria database"}, "ground_state": {"method": "r²SCAN", "program": "our DFT code", "energy_above_hull_meV_per_atom": 70, "magnetic_order": "ferromagnetic", "kind_of_order_is_decided_in_this_method": false}, "notes_on_the_results": {"notes": ["The remaining notes are on the crystal's structure and ground state.", "The magnetic order is undecided, since a rougher run with opposed spins, which are slight within the atomic spheres, ended near or below parallel spins and wasn't followed up. DFT often gives a metal weak moments that the real one lacks, so this one's may not be real."]}, "run_times": {"this_property": ["Our DFT code, r²SCAN single point with Bader charges (7 atoms, 500 k-points, spin-polarised): 92 s on 4 vCPUs (Intel Xeon)."]}}